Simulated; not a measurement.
{"material": "A free film of monoclinic (P2₁/c) Hf0.5Zr0.5O2 with (111) faces, 5 layers of cations thick, at its crystal's own lattice, with 1 × (3 O replaced by 2 N) on each face of the cell", "series": ["A free film of monoclinic (P2₁/c) Hf0.5Zr0.5O2 with (111) faces, 5 layers of cations thick, at its crystal's own lattice, with both faces ended alike. What changes is the ending.", "A free film of a compound in the phase monoclinic (P2₁/c) with (111) faces, 5 layers of cations thick, at its crystal's own lattice, with 1 × (3 O replaced by 2 N) on each face of the cell. What changes is the compound.", "A free film of Hf0.5Zr0.5O2 with faces that come from the fluorite cube's {111}, 5 layers of cations thick, at its crystal's own lattice, with 1 × (3 O replaced by 2 N) on each face of the cell. What changes is the phase and its face."], "method": "Plane-wave PAW DFT in VASP 6.6.1, with static nuclei and a 600 eV cutoff, on a neutral periodic film of Zr10Hf10O34N4 with 14 Å of vacuum and a dipole correction. It was cut from the crystal's r²SCAN+rVV10 structure (indexed on a cell of 5.107, 5.209 and 5.268 Å at 90.0°, 99.2° and 90.0°), with a face of 7.295 × 7.409 Å at 115.0°. Hf and Zr fill alternate planes, which cross the film. Energies are on a 1×2 k-mesh that is shifted off Γ. Levels are on a 2×2 one with Γ, which can miss a band's edge, and so are HSE06's energies, as differences from r²SCAN+rVV10's. One-shot HSE06 is HSE06's energy and levels on r²SCAN+rVV10's orbitals, without self-consistency. There is no vibrational energy, substrate or electrode. The learned potential PET-MAD, with an electrostatic term of ours, relaxed 1442 arrangements of a face on 1 cut of the crystal, with the inside held, and then 40 whole films. It also relaxed 2 starts made from the forms that like films take at another thickness or strain, in a smaller cell or in a like compound, or from its own with Hf and Zr exchanged. This film comes from such a start. With steps from PET-MAD, r²SCAN+rVV10 relaxed 5 structures, and this is the lowest that keeps the phase. The others ended +0.13, +0.20, +0.35 and +0.54 eV from it. No larger cell was searched, and no other phase unless this film or a like one fell into it. Every atom was free, with no symmetry. The other functionals' values are single points on that structure and on its crystal's. By our own marks, a film keeps its phase if at most a twentieth of its middle layers' bonds break, as few are new, and as vectors they lie within 0.42 Å of the crystal's on average. A bond that moves by over 1.2 Å counts as broken.", "known_errors": ["We have no measured energy for this sort of ending.", "The crystals' ionisation energies in HSE06, one-shot or self-consistent, against 9 from photoemission on oxides and GaN: 7% off on average (our mark is 10%), and 3 are too large in size; the changes between them are 71% off (mark 50%), and 24 of 27 go the right way. This missed our marks.", "A search with twice the effort, from another seed, found a lower form, by over 0.02 J/m², in 3 of 34 films with an ending or moved ions that keep their phase. The largest gain was 0.09 J/m², or 8% of their mean surface energy.", "The records give the forms so found, but a film with no such start may have missed as much.", "In PBEsol, Quantum ESPRESSO's energies for each area differ from VASP's by 1.1% on average, in 82 of our bare films.", "On average over the 306 of our bare Hf0.5Zr0.5O2 films that had both, one-shot HSE06 differs from self-consistent HSE06 by 0.2% in the energy for each area, +0.05 eV (+0.6%) in the ionisation energy and +0.13 eV (+2.4%) in the gap."], "thickness_at_the_crystal's_density_nm": 1.41, "r²SCAN+rVV10_phase": "Of the 56 bonds that its middle has as cut, it has broken 0, and it has made 0 new. As vectors they lie 0.06 Å from the crystal's. The coordination there is 6.7. So it keeps its phase.", "energies": {"about": "The film's energy over that of its crystal and the gases, for the area of its two faces, so it's their mean. The cell takes up 4 NH3 and gives off 6 H2O, as free molecules at 0 K.", "surface_energy_J_per_m2": {"r²SCAN+rVV10": 3.369, "r²SCAN": 3.101, "PBEsol": 2.866, "LDA": 3.258, "one-shot HSE06": 2.838, "spread_as_percent_of_the_main_value": 16}, "the_compound's_usual_phase": "monoclinic (P2₁/c)", "the_film's_energy_over_that_phase's_crystal_and_the_gases_meV_per_cation": {"r²SCAN+rVV10": 1030.1, "r²SCAN": 948.0, "PBEsol": 876.3, "LDA": 996.2, "one-shot HSE06": 867.7}, "coverage": "2.04 × (3 O replaced by 2 N) per nm²", "energy_of_the_change_from_the_bare_film_eV": {"for": "each (3 O replaced by 2 N)", "r²SCAN+rVV10": 5.276, "r²SCAN": 5.168, "PBEsol": 4.667, "LDA": 5.136, "one-shot HSE06": 4.721, "methods_agree_on_the_sign": "yes"}}, "r²SCAN+rVV10_stress": {"about": "The film's stress beyond its crystal's, as the mean of its two faces. It's positive where a face would shrink, and x is along the cell's first axis.", "surface_stress_N_per_m": {"xx": 5.85, "yy": 1.35, "xy": -0.26}}, "levels_eV": {"the_top's_vacuum_over_the_bottom's": {"r²SCAN+rVV10": 0.04, "r²SCAN": 0.04, "PBEsol": 0.04, "LDA": 0.04}, "about_the_edges": "Against the vacuum beside each face. The film's own edges are its last filled and first empty levels, wherever in the film they lie. The crystal's edges are those of the bulk, placed by the mean potential at the middle layers' cations, so they leave out surface states and confinement.", "the_film's_own_edges": {"r²SCAN+rVV10": {"top": {"ionisation_energy": 6.33, "electron_affinity": 2.27}, "bottom": {"ionisation_energy": 6.29, "electron_affinity": 2.23}, "gap": 4.07}, "one-shot HSE06": {"top": {"ionisation_energy": 6.93, "electron_affinity": 1.89}, "bottom": {"ionisation_energy": 6.89, "electron_affinity": 1.85}, "gap": 5.04}}, "the_crystal's_edges": {"r²SCAN+rVV10": {"top": {"ionisation_energy": 6.66, "electron_affinity": 2.39}, "bottom": {"ionisation_energy": 6.62, "electron_affinity": 2.35}, "gap": 4.27}, "one-shot HSE06": {"top": {"ionisation_energy": 7.39, "electron_affinity": 1.94}, "bottom": {"ionisation_energy": 7.35, "electron_affinity": 1.9}, "gap": 5.45}}, "change_in_the_crystal's_ionisation_energy_from_the_bare_film_as_the_faces'_mean": {"r²SCAN+rVV10": -0.64, "one-shot HSE06": -0.64, "methods_agree_on_the_sign": "yes"}}, "r²SCAN+rVV10_structure": {"about": "Coordinations are Hoppe's effective ones, with their weighted bond lengths. An anion's charge is Bader's, with its hydrogens'. A face's anions are those down to 1.2 Å under its outer layer of cations.", "space_group_within_0.05_A": "P1", "its_cut_leaves_two_like_faces": true, "the_crystal": {"coordination": 6.7, "bond_A": 2.134, "bader_charge_e": 2.66, "anions": ["4 O on 3 cations at 2.09 Å, -1.31 e", "4 O on 4 cations at 2.20 Å, -1.36 e"]}, "layers_of_cations_from_the_top": {"coordination": [5.1, 6.5, 6.7, 6.5, 5.1], "bond_A": [2.098, 2.143, 2.131, 2.142, 2.098], "bader_charge_e": [2.55, 2.62, 2.66, 2.62, 2.55]}, "spacings_between_them_A": [2.803, 2.828, 2.827, 2.799], "their_changes_from_the_crystal's_percent": [-0.8, 0.1, 0.1, -0.9], "each_face's_anions_and_any_foreign_ones_inside": {"top": ["1 N on 4 cations at 2.11 Å, -1.67 e", "2 O on 2 cations at 2.03 Å, -1.32 e", "3 O on 3 cations at 2.17 Å, -1.34 e", "1 O on 4 cations at 2.22 Å, -1.37 e"], "bottom": ["1 N on 4 cations at 2.11 Å, -1.66 e", "2 O on 2 cations at 2.04 Å, -1.32 e", "3 O on 3 cations at 2.17 Å, -1.34 e", "1 O on 4 cations at 2.22 Å, -1.37 e"], "inside": ["2 N on 4 cations at 2.13 Å, -1.68 e"]}, "cell_A": [[7.295, 0.0, 0.0], [-3.13, 6.715, 0.0], [0.0, 0.0, 27.1]], "fractional_positions": {"O": "0.9798 0.3467 0.7417; 0.5321 0.0085 0.7390; 0.9513 0.8612 0.7338; 0.5577 0.5018 0.7137; 0.1395 0.1670 0.6793; 0.7739 0.2709 0.6649; 0.6967 0.9012 0.6493; 0.3526 0.0129 0.6380; 0.8785 0.6438 0.6333; 0.5431 0.3376 0.5840; 0.9395 0.1728 0.5782; 0.4844 0.8288 0.5694; 0.1373 0.9266 0.5618; 0.0516 0.5588 0.5456; 0.7080 0.6689 0.5336; 0.2631 0.3175 0.5249; 0.6633 0.1627 0.5184; 0.8972 0.9942 0.4805; 0.2979 0.8351 0.4731; 0.8522 0.4837 0.4665; 0.5143 0.5929 0.4541; 0.4266 0.2241 0.4380; 0.0740 0.3222 0.4306; 0.6206 0.9779 0.4194; 0.0182 0.8197 0.4150; 0.6812 0.5061 0.3650; 0.2071 0.1385 0.3619; 0.8693 0.2493 0.3498; 0.7922 0.8800 0.3342; 0.4215 0.9864 0.3206; 0.0045 0.6521 0.2869; 0.6137 0.3011 0.2660; 0.5777 0.8027 0.2585; 0.0276 0.1443 0.2583", "Hf": "0.8101 0.0588 0.7128; 0.2628 0.9675 0.7101; 0.1816 0.7130 0.6088; 0.6172 0.6496 0.6063; 0.9850 0.3032 0.5062; 0.5468 0.3750 0.5011; 0.3396 0.9575 0.3998; 0.9056 0.0329 0.3979; 0.2897 0.6929 0.2994; 0.7053 0.6143 0.2945", "Zr": "0.8550 0.5377 0.7056; 0.2720 0.4636 0.7013; 0.6554 0.1212 0.6012; 0.2206 0.1978 0.5997; 0.0152 0.7802 0.4984; 0.5751 0.8501 0.4929; 0.9431 0.5042 0.3928; 0.3775 0.4392 0.3908; 0.2970 0.1872 0.2885; 0.7522 0.0946 0.2858", "N": "0.1748 0.6862 0.6912; 0.3113 0.5039 0.6257; 0.2502 0.6518 0.3741; 0.3831 0.4678 0.3081"}}, "run_times": ["a crystal's r²SCAN+rVV10 relaxation in VASP, with steps from PET-MAD (12 atoms): 255 s on 16 vCPUs (AMD EPYC).", "a search of the faces with the learned potential PET-MAD, 5 runs (58 to 60 atoms): 207 to 643 s each on 16 vCPUs (AMD EPYC, Intel Xeon).", "a film's r²SCAN+rVV10 relaxation in VASP, with steps from PET-MAD, 6 runs (58 to 60 atoms): 488 to 725 s each on 16 vCPUs (AMD EPYC, Intel Xeon).", "relaxations with the learned potential PET-MAD, 4 runs (58 to 60 atoms): 30 to 81 s each on 8 vCPUs (AMD EPYC, Intel Xeon).", "a film's single points in VASP, in r²SCAN+rVV10, r²SCAN, PBEsol and the LDA, with Bader's charges by critic2, 2 runs (58 to 60 atoms): 1,154 to 1,374 s each on 16 vCPUs (Intel Xeon).", "a film's one-shot HSE06 single point in VASP, after one in r²SCAN+rVV10, 2 runs (58 to 60 atoms): 1,363 to 1,545 s each on 16 vCPUs (AMD EPYC).", "a crystal's single points in VASP, in r²SCAN+rVV10, r²SCAN, PBEsol and the LDA, with Bader's charges by critic2 (12 atoms): 268 s on 8 vCPUs (AMD EPYC).", "a crystal's one-shot HSE06 single point in VASP, after one in r²SCAN+rVV10, 2 runs (12 atoms): 210 to 264 s each on 8 vCPUs (AMD EPYC).", "a crystal's single points in VASP, in r²SCAN+rVV10, r²SCAN, PBEsol and the LDA, with Bader's charges by critic2 (12 atoms): 322 s on 16 vCPUs (AMD EPYC).", "a molecule's r²SCAN+rVV10 relaxation in VASP, and its single points in the other functionals, 2 runs (3 to 4 atoms): 344 to 457 s each on 16 vCPUs (AMD EPYC, Intel Xeon)."]}